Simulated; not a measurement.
{"formula": "ZnTe", "space_group": "F-43m", "property": "refractive index and optical absorption", "method": {"name": "r²SCAN+rVV10 by independent particles, moved to HSE06's gap, without excitons, local fields, phonons or spin–orbit coupling", "program": "dft", "known_error": "In our tests on 54 crystals with direct gaps over 1.2 eV, it missed the refractive index measured below the gap by 3% on average, while Abbe numbers were about a quarter too high, and absorption near the edge was often only half the measured."}, "notes": ["The onsets share the error of HSE06's gap. In our tests on 150 semiconductors to which it gave 1 to 4 eV, HSE06 missed the measured gap by 0.3 eV on average, and was up to about 1 eV too narrow in ionic ones.", "The remaining notes are on the crystal's structure and ground state.", "The gap in r²SCAN+rVV10 is typically 20 to 30% too narrow, by our tests.", "With spin–orbit coupling a gap in r²SCAN+rVV10 is usually too narrow, so it needn't be nearer the real one than the gap without."], "caution": "Some of these results are doubtful; see the notes after them.", "structure": {"cell": {"a": 6.082}, "sites": [["Zn", "4a", 0, 0, 0], ["Te", "4c", 0.25, 0.25, 0.25]], "relaxed_in": "r²SCAN+rVV10", "starting_structure": "a calculated one from the Materials Project"}, "values": {"refractive_index_at_long_wavelengths": 2.73, "electronic_permittivity": 7.44, "refractive_index_at_589_nm": 3.0, "abbe_number": null, "onset_of_direct_absorption_at_1_per_μm_eV": 2.36, "onset_above_band_gap_eV": 0.03, "onset_of_direct_absorption_at_10_per_μm_eV": 3.35, "direct_absorption_at_589_nm_per_μm": 0, "efficiency_of_an_ideal_solar_cell_0.5_μm_thick_by_direct_absorption_percent": 14.7}, "measured": ["The measured electronic permittivity is 7.28, at 300 K, from the refractive index (quoted by Li, Journal of Physical and Chemical Reference Data, 1984).", "The measured refractive index is 2.719, for light of 2,000 nm, at 293 K, by a fit to measured indices (assessed by Li, Journal of Physical and Chemical Reference Data, 1984).", "An index that is measured with visible or near-infrared light lies above its long-wavelength limit, and the more so the nearer the light is to the gap.", "Measured: electronic permittivity 7.28.", "Measured: electronic permittivity 7.28 (sphalerite).", "Measured: refractive index 3.06 (cubic, point group -43m, single crystal, at 589 nm).", "Measured: refractive index 2.99 (cubic, at 633 nm).", "Measured: refractive index 2.8 (zincblende, at 1030 nm)."], "ground_state": {"method": "r²SCAN+rVV10", "program": "dft", "energy_above_hull_meV_per_atom": 0, "magnetic_order": "none"}, "notes_on_the_results": {"notes": ["Every transition is moved up by 0.49 eV, which makes the least direct gap 2.32 eV, as in HSE06. That is also its band gap.", "The transition across r²SCAN+rVV10's least direct gap, at Γ, is allowed: its Kane energy 2|p|²/m is 15 eV, as a mean over polarisations. That is summed over the 3 transitions within about 0.03 eV of the lowest.", "Up to 9 eV, the mean ε₂, smoothed, has peaks of 9.7 at 3.8 eV, 25 at 5.3 eV and 10 at 6.7 eV.", "The index rises by 0.2614 from 656 to 486 nm, for an Abbe number of 7.7, which doesn't count, since the crystal absorbs at or near those wavelengths.", "Sunlight (AM1.5G) offers 8.6 mA/cm² above the band gap of 2.32 eV, of which a film 500 nm thick on a mirror, with no reflection at its front, absorbs 7.9. With only the radiative loss of a perfect absorber with that gap, a film's efficiency would be 14.7%.", "Spin–orbit coupling, which is left out, narrows the least direct gap by 0.31 eV, and may move the onsets by as much. The absorption at 589 nm could then be much stronger. A solar cell's efficiency could be far from this one.", "The remaining notes are on the crystal's structure and ground state.", "The crystal's relaxation began in space group P3_1 with 6 atoms in the primitive cell, and ended within 0.03 Å of the higher symmetry of space group F-43m."]}, "run_times": {"this_property": ["HSE06 single point with band energies (2 atoms, 6×6×6 k-mesh, bands at 3 k-points): 13 s on 16 vCPUs (AMD EPYC).", "r²SCAN+rVV10 single point with independent-particle optics, 2 runs (2 atoms, 7×7×7 k-mesh): 14 s (11 empty bands) and 19 s (1 k-point for the optics, 5 empty bands) on 4 vCPUs (Intel Xeon).", "Together these used 5.7 vCPU-minutes."]}}